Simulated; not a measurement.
{"formula": "V5MnRu4", "space_group": "P4/mmm", "property": "Bader charges", "method": {"name": "r²SCAN, with Bader's analysis of the density", "program": "our DFT code", "known_error": "In our tests on over 100 crystals, our DFT code's and VASP's mean charges of an element differed by 0.01 e in the median, and by about 0.3 e at most, in perchlorates, where our DFT code's match a calculation with all the electrons."}, "notes": ["Sites are numbered by element in the order of the structure's list, and are given only where an element's atoms differ by 0.05 e or more.", "A Bader charge is not an oxidation state: in a salt it's usually smaller, and in an alloy it also counts how the atoms share the space.", "Our own script averages the atoms' charges, and gives any maximum of the density on a bond between two like atoms of a non-metal or metalloid to those atoms.", "Electrons between the atoms, as in an electride, count as an atom's unless the density has a maximum there.", "The remaining notes are on the crystal's structure and ground state.", "r²SCAN can give a metal moments that are too large, or that the real one lacks, and can choose the wrong order."], "values": {"mean_charges_e": {"V": 1.01, "Mn": -0.5, "Ru": -1.14}, "charges_of_unlike_sites_e": {"V1": 1.12, "V2": 1.12, "V3": 0.86, "Ru1": -1.11, "Ru2": -1.17}, "mean_basin_volumes_Å3": {"V": 9.7, "Mn": 14.1, "Ru": 17.8}}, "structure": {"cell": {"a": 2.99, "c": 14.945}, "sites": [["V", "1a", 0, 0, 0], ["V", "2g", 0, 0, 0.2017], ["V", "2g", 0, 0, 0.4036], ["Mn", "1d", 0.5, 0.5, 0.5], ["Ru", "2h", 0.5, 0.5, 0.0998], ["Ru", "2h", 0.5, 0.5, 0.3003]], "relaxed_in": "r²SCAN", "starting_structure": "a calculated one from the Alexandria database"}, "ground_state": {"method": "r²SCAN", "program": "our DFT code", "energy_above_hull_meV_per_atom": 55, "magnetic_order": "ferrimagnetic"}, "run_times": {"this_property": ["Our DFT code, r²SCAN single point with Bader charges (10 atoms, 676 k-points, spin-polarised): 75 s on 4 vCPUs (AMD EPYC)."]}}